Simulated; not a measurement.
{"formula": "Zr4CuSi", "space_group": "P4/mcc", "property": "plasma frequency and Fermi velocity", "method": {"name": "r²SCAN", "program": "The DFT code and BoltzTraP2 26.3.1", "known_error": "In our tests on 28 metals, its plasma frequencies missed the measured ones by 13% in the median and were mostly too high, most of all in the magnets Fe and FeSn, at 1.7 and 2.6 times the measured."}, "notes": ["BoltzTraP2 interpolated the bands from 1504 irreducible k-points. The sums over the Fermi surface are at 300 K, without spin–orbit coupling. The plasma frequency is Drude's, unscreened. All electrons are taken to have one mean free path λ, which isn't calculated. Correlations that make electrons heavier are left out.", "These are the figures of the magnetic order that is given, and can change much with that order."], "caution": "The crystal's structure or ground state is in some doubt; see the notes after the results.", "values": {"plasma_frequency_eV": 2.96, "rms_fermi_velocity_1e5_m_per_s": 2.51, "resistivity_times_mean_free_path_1e-16_ohm_m2": 15.9, "lowest_plasma_frequency_eV": 2.67, "highest_plasma_frequency_eV": 3.46, "resistivity_times_mean_free_path_along_best_axis_1e-16_ohm_m2": 12.3, "resistivity_times_mean_free_path_along_worst_axis_1e-16_ohm_m2": 18.7, "spin_polarisation_of_current_percent": 5}, "structure": {"cell": {"a": 6.642, "c": 5.246}, "sites": [["Zr", "8m", 0.1569, 0.3455, 0], ["Cu", "2a", 0, 0, 0.25], ["Si", "2c", 0.5, 0.5, 0.25]], "relaxed_in": "r²SCAN", "starting_structure": "a calculated one from the Alexandria database"}, "ground_state": {"method": "r²SCAN", "program": "dft", "energy_above_hull_meV_per_atom": 38, "magnetic_order": "ferromagnetic", "kind_of_order_is_decided_in_this_method": false}, "notes_on_the_results": {"notes": ["The plasma frequency is 2.67 eV in the ab plane and 3.46 along c, with a root mean square of 2.96.", "The resistivity times λ is 18.7 × 10⁻¹⁶ Ω m² in the ab plane and 12.3 along c, with a harmonic mean of 15.9.", "The mean plasma frequency is 2.15 eV for the majority spin and 2.03 eV for the minority spin, which add in squares. In these sums the two spins have 0.41 and 0.61 states per eV and atom, with root-mean-square velocities of 2.87 and 2.23 × 10⁵ m/s. With one relaxation time, the current's spin polarisation is 5%, in favour of the majority spin.", "The remaining notes are on the crystal's structure and ground state.", "The magnetic order is undecided, since the lowest states are too close to rank with confidence. DFT often gives a metal weak moments that the real one lacks, so this one's may not be real."]}, "run_times": {"this_property": ["r²SCAN single point with band energies, 11 runs (12 atoms, 384 k-points, spin-polarised): from 24 s (bands at 100 k-points) to 46 s (bands at 320 k-points) on 16 vCPUs (AMD EPYC), summing to 6.8 min.", "BoltzTraP2, band interpolation and Boltzmann transport, 5 runs (12 atoms): from 3 s (22 bands, 42 irreducible k-points) to 22 s (22 bands, 1,504 irreducible k-points) on 4 vCPUs (AMD EPYC), summing to 41 s.", "Together these used 1.9 vCPU-hours."]}}